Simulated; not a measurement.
{"material": "Na(110) on B-ended ZrB₂(0001) (aluminium diboride structure)", "family": "metal films on borides", "design": {"metal": "Na(110)", "substrate": "ZrB2(0001):B"}, "interface": "Na(110) on B-ended ZrB₂(0001) (aluminium diboride structure)", "metal_structure": "bcc", "model": "A clean film on a clean face, at 0 K. It is strained to a common cell with at least six of its atoms to a layer, and never to a smaller one or a multiple of that, even where the two lattices match, so it usually meets the face at many different sites. The work of adhesion is the work to part them, or twice the metal's surface energy if that is less. The contact angle follows from it by the Young–Dupré equation.", "method": "r²SCAN+rVV10 with PAW at 450 eV, in the DFT code. The learned potential PET-MAD searched for the face's reconstruction and the film's placing, and DFT relaxed the lowest that it found, with the ceramic's lower half held and the film's outer layers rigid. There is no dipole correction. Each material's crystal and surface energy, and an insulator's band edges, were calculated once beforehand, and aren't among this design's timed runs.", "check_against_measurements": {"summary": "The work of adhesion was compared with published wetting, mostly read at second hand (Samsonov 1973, Passerone 2006 and 2007, and others). Nearly all is of liquid drops, whose works were divided by 0.78, the median ratio of the liquids' measured tensions to the calculated surface energies. On 18 pairs, changes were 1.21 J/m² off, against 1.36 for predicting none. All 18 were calculated to wet fully, though 13 were measured at over 90°, perhaps on oxidised faces. Each value is then twice the metal's surface energy, whatever the substrate. With one disputed pair, Cu on TiB₂, the method is no better than predicting no change. The height is unchecked. Those pairs are all on TiB₂, ZrB₂ and HfB₂, so the other borides are unchecked, as are films of Sb, Bi and compounds.", "properties": {"work of adhesion": {"bar": "missed, with an error in a change of 1.21 J/m² where at most 0.45 was allowed, and 55% of signs right where 80% were needed", "least_change_taken_as_resolved": "1.3 J/m²"}}}, "caution": "Some of these results are doubtful; see the notes after them.", "work_of_adhesion_J_per_m2": 0.53, "work_to_part_J_per_m2": 2.38, "work_to_part_before_sides_relax_J_per_m2": 2.59, "work_to_part_by_PET_MAD_J_per_m2": 1.82, "contact_angle_degrees": 0, "metal_surface_energy_J_per_m2": 0.26, "ceramic_surface_energy_mean_of_both_faces_J_per_m2": 4.35, "first_layer_above_highest_ceramic_atom_angstrom": 1.99, "first_layer_to_nearest_ceramic_atom": {"Na–B": {"least_angstrom": 2.56, "mean_angstrom": 2.6}, "Na–Zr": {"least_angstrom": 3.7, "mean_angstrom": 3.74}}, "area_angstrom2": 78.0, "film_principal_strains": [0.0491, -0.0106], "angle_as_laid_between_film_shortest_in_plane_bond_and_face_shortest_repeat_degrees": 13.9, "k_mesh": [3, 3, 1], "structure_relaxed_by_PET_MAD": {"cell_angstrom": [[6.328, 5.48, 0.0], [-4.746, 8.22, 0.0], [0.0, 0.0, 31.078]], "elements": ["B", "B", "B", "B", "B", "B", "B", "B", "B", "B", "B", "B", "B", "B", "B", "B", "B", "B", "Zr", "Zr", "Zr", "Zr", "Zr", "Zr", "Zr", "Zr", "Zr", "B", "B", "B", "B", "B", "B", "B", "B", "B", "B", "B", "B", "B", "B", "B", "B", "B", "B", "Zr", "Zr", "Zr", "Zr", "Zr", "Zr", "Zr", "Zr", "Zr", "B", "B", "B", "B", "B", "B", "B", "B", "B", "B", "B", "B", "B", "B", "B", "B", "B", "B", "Zr", "Zr", "Zr", "Zr", "Zr", "Zr", "Zr", "Zr", "Zr", "Na", "Na", "Na", "Na", "Na", "Na", "Na", "Na", "Na", "Na", "Na", "Na", "Na", "Na", "Na", "Na", "Na", "Na", "Na", "Na", "Na", "Na", "Na", "Na"], "positions_angstrom": [[3.176, 9.124, 14.27], [-1.575, 6.396, 14.272], [-0.007, 9.147, 14.273], [4.752, 6.383, 14.176], [0.011, 3.638, 14.216], [1.592, 6.387, 14.226], [1.58, 11.885, 14.23], [-3.17, 9.142, 14.19], [3.16, 3.663, 14.18], [-1.568, 4.555, 14.271], [0.001, 7.307, 14.274], [1.578, 10.059, 14.271], [0.01, 1.82, 14.179], [1.594, 4.56, 14.188], [3.173, 7.298, 14.231], [-3.167, 7.315, 14.226], [-1.587, 10.064, 14.216], [4.745, 4.58, 14.176], [-3.159, 5.478, 12.544], [-1.577, 8.219, 12.538], [0.006, 10.96, 12.528], [-1.584, 2.744, 12.527], [-0.001, 5.484, 12.537], [1.582, 8.226, 12.544], [-4.739, 8.218, 12.525], [1.584, 2.742, 12.523], [3.161, 5.486, 12.525], [3.164, 9.136, 10.739], [-1.58, 6.394, 10.74], [0.002, 9.134, 10.738], [4.748, 6.396, 10.731], [0.0, 3.656, 10.734], [1.581, 6.397, 10.737], [1.586, 11.872, 10.736], [-3.16, 9.133, 10.732], [3.167, 3.654, 10.731], [-1.581, 4.568, 10.738], [0.002, 7.307, 10.74], [1.585, 10.046, 10.739], [0.0, 1.827, 10.732], [1.581, 4.569, 10.733], [3.164, 7.31, 10.736], [-3.159, 7.304, 10.737], [-1.579, 10.046, 10.734], [4.748, 4.566, 10.731], [-3.164, 5.48, 8.962], [-1.582, 8.22, 8.962], [0.0, 10.96, 8.962], [-1.582, 2.74, 8.962], [0.0, 5.48, 8.962], [1.582, 8.22, 8.962], [0.0, 0.0, 8.962], [1.582, 2.74, 8.962], [3.164, 5.48, 8.962], [3.164, 9.134, 7.189], [-1.582, 6.394, 7.189], [0.0, 9.134, 7.189], [4.746, 6.394, 7.189], [0.0, 3.654, 7.189], [1.582, 6.394, 7.189], [1.582, 11.874, 7.189], [-3.164, 9.134, 7.189], [3.164, 3.654, 7.189], [-1.583, 4.566, 7.189], [-0.001, 7.306, 7.189], [1.581, 10.047, 7.189], [-0.001, 1.826, 7.189], [1.581, 4.566, 7.189], [3.163, 7.307, 7.189], [-3.165, 7.307, 7.189], [-1.583, 10.047, 7.189], [4.745, 4.566, 7.189], [3.164, 10.96, 5.5], [-1.582, 8.22, 5.5], [-0.0, 10.96, 5.5], [4.746, 8.22, 5.5], [-0.0, 5.48, 5.5], [1.582, 8.22, 5.5], [6.328, 5.48, 5.5], [1.582, 2.74, 5.5], [3.164, 5.48, 5.5], [4.942, 7.818, 16.28], [3.166, 11.019, 16.253], [4.49, 13.911, 16.265], [6.596, 10.757, 16.264], [7.92, 13.653, 16.251], [-0.179, 11.366, 16.276], [2.94, 5.923, 19.499], [2.415, 9.579, 19.675], [1.872, 13.242, 19.504], [6.1, 8.734, 19.699], [5.571, 12.326, 19.619], [5.058, 15.911, 19.713], [4.532, 7.288, 22.601], [4.004, 10.941, 22.601], [3.477, 14.594, 22.601], [7.696, 10.028, 22.601], [7.168, 13.681, 22.601], [0.313, 11.854, 22.601], [2.95, 5.918, 25.578], [2.422, 9.571, 25.578], [1.895, 13.224, 25.578], [6.114, 8.658, 25.578], [5.586, 12.311, 25.578], [5.059, 15.964, 25.578]]}, "structure_relaxed_by_DFT": {"cell_angstrom": [[6.328, 5.48, 0.0], [-4.746, 8.22, 0.0], [0.0, 0.0, 31.078]], "elements": ["B", "B", "B", "B", "B", "B", "B", "B", "B", "B", "B", "B", "B", "B", "B", "B", "B", "B", "Zr", "Zr", "Zr", "Zr", "Zr", "Zr", "Zr", "Zr", "Zr", "B", "B", "B", "B", "B", "B", "B", "B", "B", "B", "B", "B", "B", "B", "B", "B", "B", "B", "Zr", "Zr", "Zr", "Zr", "Zr", "Zr", "Zr", "Zr", "Zr", "B", "B", "B", "B", "B", "B", "B", "B", "B", "B", "B", "B", "B", "B", "B", "B", "B", "B", "Zr", "Zr", "Zr", "Zr", "Zr", "Zr", "Zr", "Zr", "Zr", "Na", "Na", "Na", "Na", "Na", "Na", "Na", "Na", "Na", "Na", "Na", "Na", "Na", "Na", "Na", "Na", "Na", "Na", "Na", "Na", "Na", "Na", "Na", "Na"], "positions_angstrom": [[3.174, 9.123, 14.254], [-1.578, 6.396, 14.257], [-0.01, 9.147, 14.258], [4.75, 6.383, 14.181], [0.008, 3.637, 14.213], [1.59, 6.38, 14.22], [1.572, 11.885, 14.224], [-3.175, 9.14, 14.193], [3.159, 3.664, 14.184], [-1.572, 4.553, 14.258], [-0.004, 7.304, 14.256], [1.572, 10.057, 14.254], [0.006, 1.816, 14.184], [1.594, 4.561, 14.193], [3.174, 7.295, 14.224], [-3.171, 7.319, 14.22], [-1.59, 10.063, 14.213], [4.742, 4.578, 14.181], [-3.162, 5.478, 12.534], [-1.578, 8.218, 12.523], [0.003, 10.957, 12.513], [-1.585, 2.743, 12.513], [-0.004, 5.482, 12.523], [1.58, 8.222, 12.534], [-4.743, 8.216, 12.512], [1.582, 2.74, 12.515], [3.161, 5.484, 12.512], [3.162, 9.134, 10.742], [-1.582, 6.393, 10.742], [0.001, 9.132, 10.741], [4.746, 6.394, 10.736], [-0.001, 3.654, 10.738], [1.58, 6.396, 10.74], [1.584, 11.871, 10.739], [-3.162, 9.132, 10.738], [3.164, 3.653, 10.737], [-1.583, 4.568, 10.74], [0.0, 7.307, 10.742], [1.584, 10.046, 10.742], [-0.0, 1.827, 10.736], [1.58, 4.568, 10.738], [3.162, 7.309, 10.739], [-3.162, 7.305, 10.74], [-1.581, 10.046, 10.738], [4.746, 4.566, 10.736], [-3.164, 5.48, 8.962], [-1.582, 8.22, 8.962], [0.0, 10.96, 8.962], [-1.582, 2.74, 8.962], [0.0, 5.48, 8.962], [1.582, 8.22, 8.962], [0.0, 0.0, 8.962], [1.582, 2.74, 8.962], [3.164, 5.48, 8.962], [3.164, 9.134, 7.189], [-1.582, 6.394, 7.189], [0.0, 9.134, 7.189], [4.746, 6.394, 7.189], [0.0, 3.654, 7.189], [1.582, 6.394, 7.189], [1.582, 11.874, 7.189], [-3.164, 9.134, 7.189], [3.164, 3.654, 7.189], [-1.583, 4.566, 7.189], [-0.001, 7.306, 7.189], [1.581, 10.047, 7.189], [-0.001, 1.826, 7.189], [1.581, 4.566, 7.189], [3.163, 7.307, 7.189], [-3.165, 7.307, 7.189], [-1.583, 10.047, 7.189], [4.745, 4.566, 7.189], [3.164, 10.96, 5.5], [-1.582, 8.22, 5.5], [-0.0, 10.96, 5.5], [4.746, 8.22, 5.5], [-0.0, 5.48, 5.5], [1.582, 8.22, 5.5], [6.328, 5.48, 5.5], [1.582, 2.74, 5.5], [3.164, 5.48, 5.5], [4.919, 7.847, 16.272], [3.158, 11.012, 16.23], [4.511, 13.893, 16.257], [6.561, 10.768, 16.256], [7.916, 13.647, 16.23], [-0.172, 11.332, 16.271], [2.933, 5.921, 19.409], [2.412, 9.583, 19.612], [1.872, 13.244, 19.417], [6.118, 8.706, 19.654], [5.566, 12.323, 19.586], [5.04, 15.934, 19.662], [4.532, 7.288, 22.587], [4.004, 10.941, 22.587], [3.477, 14.594, 22.587], [7.696, 10.028, 22.587], [7.168, 13.681, 22.587], [0.313, 11.854, 22.587], [2.95, 5.918, 25.564], [2.422, 9.571, 25.564], [1.895, 13.224, 25.564], [6.114, 8.658, 25.564], [5.586, 12.311, 25.564], [5.059, 15.964, 25.564]]}, "work_of_adhesion_is_capped": "The calculated work to part is larger than the metal's own work of cohesion, so the work of adhesion is the latter. The work to part is the interface's, and a margin of under about 0.1 J/m² doesn't settle which would break first.", "notes_on_the_results": {"warnings": ["The first layer's atoms have moved sideways against one another by 1.0 Å in rms, so that layer has turned or rearranged under the rest of the film, and the results are for that structure. In PET-MAD this placing takes 1.82 J/m² to part, against a median of 1.81 for all 16."]}, "run_times": ["search of a film's placings with PET-MAD (105 atoms): 60 s on 16 vCPUs (AMD EPYC).", "r²SCAN+rVV10 relaxation of a slab, 5 runs (24 to 105 atoms): 14 to 132 s each on 16 vCPUs (AMD EPYC, Intel Xeon)."]}